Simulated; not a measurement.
{"formula": "MoFe4Cu", "space_group": "F-43m", "property": "Bader charges", "method": {"name": "r²SCAN, with Bader's analysis of the density", "program": "our DFT code", "known_error": "In our tests on over 100 crystals, our DFT code's and VASP's mean charges of an element differed by 0.01 e in the median, and by about 0.3 e at most, in perchlorates, where our DFT code's match a calculation with all the electrons."}, "notes": ["A Bader charge is not an oxidation state: in a salt it's usually smaller, and in an alloy it also counts how the atoms share the space.", "Our own script averages the atoms' charges, and gives any maximum of the density on a bond between two like atoms of a non-metal or metalloid to those atoms.", "Electrons between the atoms, as in an electride, count as an atom's unless the density has a maximum there.", "The remaining notes are on the crystal's structure and ground state.", "r²SCAN puts the magnetic metals Cr, Fe and Co too low in energy beside many of their compounds, so one that has been made can seem unstable, most of all where that element is among its competing phases.", "r²SCAN can give a metal moments that are too large, or that the real one lacks, and can choose the wrong order."], "structure": {"cell": {"a": 6.648}, "sites": [["Mo", "4a", 0, 0, 0], ["Fe", "16e", 0.6245, 0.6245, 0.6245], ["Cu", "4c", 0.25, 0.25, 0.25]], "relaxed_in": "r²SCAN", "starting_structure": "a calculated one from the Alexandria database"}, "values": {"mean_charges_e": {"Mo": 0.5, "Fe": -0.1, "Cu": -0.12}, "mean_basin_volumes_Å3": {"Mo": 15.3, "Fe": 11.4, "Cu": 12.5}}, "ground_state": {"method": "r²SCAN", "program": "our DFT code", "energy_above_hull_meV_per_atom": 219, "magnetic_order": "ferrimagnetic"}, "run_times": {"this_property": ["Our DFT code, r²SCAN single point with Bader charges (6 atoms, 11×11×11 k-mesh, spin-polarised): 58 s on 4 vCPUs (Intel Xeon)."]}}